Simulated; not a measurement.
{"material": "amorphous Ge₄₂S₂₄Te₂₂Se₁₂", "family": "infrared chalcogenide glasses", "design": {"base": "Ge", "second": "S", "second_percent": 24, "third": "Se", "third_percent": 12, "fourth": "Te", "fourth_percent": 22}, "nominal_atomic_percent": {"Ge": 42.0, "S": 24.0, "Se": 12.0, "Te": 22.0}, "method": "One cell of this glass, which learned potentials quenched from the melt and DFT then relaxed. One cell's values scatter about the glass's. The melts were cooled under a load, which was chosen to bring six trial glasses near their measured densities. So fast a quench leaves more disorder than a real glass has, and the composition may really crystallise or unmix. VASP then calculated the cells in r²SCAN+rVV10 at one k-point, without spin. A cell counts as relaxed if no force is over 0.15 eV/Å. A learned potential proposes how the ions follow a strain or a field, and directions in which it slides are pinned. That can leave one cell's modulus a fifth too high. The moduli are Voigt's averages, an upper bound. Neighbours are counted within 0.4 Å of the sum of their covalent radii but not across four-membered rings, and their means are over the atoms. The mean bond length averages each kind of bond's median. The formation energy is from the elements' crystals and molecules, whose runs had their own cutoff and k-meshes, with no correction. The electrons' responses are plain r²SCAN's. The spectrum is of independent electrons on a finer mesh, with the empty bands raised by HSE06's shift. Tauc's line is fitted where α is 100,000 to 400,000 per cm. The index is at 1550 nm, from that spectrum alone. The index leaves out the defects' absorption, below the Tauc gap or under 0.25 eV in r²SCAN. A nearly gapless cell's index can be a fifth from the others'.", "check_against_measurements": {"summary": "Against measurements on chalcogenide films and glasses, this method's mean error, and its root-mean-square error in a change, were: density 3% low and 4% (32 cases, and 1 with no value); Young's modulus 14% low and 20% (32 cases); index 7% high and 11% (18 cases); dielectric constant κ 4% high and 24% (8 cases, and 2 with no value); Tauc gap 22% low and 29% (27 cases). Over amorphous materials of all sorts, they were 1% high and 2% for 50 bond lengths, and 1% high and 13% for 53 coordination numbers. Between like materials the Tauc gap did no better than predicting no change. There were too few cases to judge dielectric constant κ. No formation energy or thermal conductivity was compared.", "properties": {"density": {"bar": "met", "least_change_taken_as_resolved": "10%"}, "Young's modulus": {"bar": "missed, with an error in a change of 20%, against a bar of 13% and 44% for predicting no change", "least_change_taken_as_resolved": "22%"}, "refractive index": {"bar": "missed, with an error in a change of 11%, against a bar of 3.5% and 22% for predicting no change", "least_change_taken_as_resolved": "13%"}, "mean bond length": {"bar": "missed, with an error in a change of 2.7% among films, against a bar of 2% and 22% for predicting no change", "least_change_taken_as_resolved": "4%"}, "mean coordination number": {"bar": "missed, with an error in a change of 13% (15% among films), against a bar of 10% and 69% for predicting no change", "least_change_taken_as_resolved": "17%"}}, "failed": {"Tauc gap, between like materials": "an error in a change of 29%, against a bar of 9% and 24% for predicting no change"}}, "atoms_in_the_cell": {"Ge": 42, "S": 24, "Se": 12, "Te": 22}, "density_g_per_cm3": 4.447, "youngs_modulus_gpa": 25.87, "mean_coordination": 2.82, "mean_bond_length_angstrom": 2.46, "formation_energy_ev_per_atom": -0.104, "static_dielectric_constant": 15.753, "refractive_index": 3.304, "tauc_gap_ev": 0.907, "bulk_modulus_gpa": 16.304, "shear_modulus_gpa": 10.469, "electronic_dielectric_constant": 9.672, "hse06_gap_between_levels_at_gamma_ev": 0.855, "failures": [], "structure_from_the_learned_potential": {"cubic_cell_side_angstrom": 14.177, "positions_angstrom": {"Ge": [[12.218, 10.304, 0.151], [8.472, 3.374, 3.042], [9.064, 8.584, 13.801], [2.991, 6.721, 5.796], [13.834, 5.841, 4.388], [2.361, 3.937, 12.861], [4.339, 10.602, 10.204], [1.683, 4.066, 2.423], [2.959, 10.27, 0.559], [9.224, 8.22, 8.414], [5.57, 2.789, 8.117], [9.039, 4.634, 0.177], [0.294, 7.074, 10.669], [5.459, 11.487, 7.095], [11.755, 9.194, 3.255], [6.764, 9.321, 2.018], [11.505, 13.252, 10.052], [2.483, 2.212, 9.231], [3.927, 3.797, 10.846], [5.281, 8.004, 8.089], [1.509, 1.687, 1.661], [6.759, 11.299, 13.312], [7.177, 3.313, 11.254], [8.876, 2.718, 12.862], [0.618, 12.536, 2.224], [6.256, 0.374, 5.555], [6.168, 3.717, 5.778], [2.591, 7.989, 11.39], [7.609, 7.087, 4.944], [0.091, 12.971, 4.678], [13.626, 2.663, 10.028], [13.327, 11.5, 12.427], [12.262, 0.548, 6.634], [0.947, 7.225, 0.576], [14.002, 0.591, 12.887], [13.222, 10.133, 10.226], [8.045, 0.933, 2.546], [13.816, 11.246, 7.492], [8.605, 10.955, 4.902], [8.243, 0.528, 13.725], [11.74, 6.842, 7.213], [10.258, 2.446, 9.758]], "S": [[10.872, 2.694, 11.899], [12.174, 11.261, 2.182], [7.134, 9.15, 12.811], [5.535, 2.072, 4.298], [0.838, 3.542, 8.464], [0.949, 12.714, 12.914], [1.391, 11.784, 6.083], [10.503, 8.554, 6.45], [4.795, 12.419, 9.017], [8.725, 8.236, 1.806], [13.844, 5.075, 2.228], [5.95, 9.049, 9.936], [2.316, 9.78, 9.921], [9.777, 0.293, 9.321], [11.918, 3.187, 8.549], [7.238, 7.108, 7.294], [6.853, 0.895, 7.582], [3.55, 2.137, 7.261], [14.17, 0.918, 5.376], [10.384, 6.182, 8.787], [1.495, 9.133, 13.284], [9.66, 0.054, 1.221], [10.17, 10.443, 13.398], [12.633, 8.174, 11.331]], "Se": [[8.553, 3.929, 5.336], [6.761, 11.626, 1.481], [8.341, 3.706, 9.23], [8.307, 13.766, 4.521], [11.713, 13.381, 12.447], [4.133, 9.527, 6.696], [7.827, 11.269, 7.202], [11.829, 5.195, 5.411], [3.149, 4.999, 0.75], [2.387, 1.639, 13.605], [4.653, 12.84, 5.336], [6.545, 9.481, 4.367]], "Te": [[12.426, 7.852, 0.911], [0.062, 7.188, 7.991], [11.933, 12.026, 5.668], [2.35, 8.233, 2.82], [9.693, 6.393, 12.56], [0.002, 8.438, 4.575], [6.848, 4.783, 1.532], [3.647, 6.052, 8.359], [5.305, 1.527, 11.233], [4.289, 11.711, 12.601], [5.836, 5.469, 11.65], [8.058, 12.961, 11.822], [1.721, 4.341, 5.148], [10.733, 10.873, 9.583], [13.759, 13.809, 8.861], [6.037, 0.799, 0.873], [14.091, 4.903, 12.245], [5.201, 5.812, 4.415], [13.32, 0.618, 1.481], [10.756, 4.058, 2.008], [2.855, 14.13, 2.898], [4.725, 8.114, 0.87]]}}, "structure_relaxed_by_dft": {"cubic_cell_side_angstrom": 14.142, "positions_angstrom": {"Ge": [[12.165, 10.299, 0.291], [8.527, 3.266, 3.024], [9.083, 8.554, 13.699], [3.075, 6.719, 5.709], [13.862, 5.941, 4.32], [2.306, 4.014, 12.766], [4.331, 10.59, 10.083], [1.752, 4.112, 2.361], [2.982, 10.349, 0.563], [9.172, 7.945, 8.638], [5.393, 2.606, 8.122], [9.151, 4.577, 0.1], [0.372, 7.093, 10.6], [5.485, 11.391, 6.997], [11.708, 9.048, 3.36], [6.765, 9.246, 1.957], [11.313, 13.319, 10.238], [2.287, 2.277, 9.232], [3.869, 3.749, 10.769], [5.276, 7.907, 8.043], [1.513, 1.718, 1.683], [6.744, 11.264, 13.253], [7.127, 3.294, 11.185], [8.967, 2.713, 12.674], [0.693, 12.488, 2.484], [6.242, 0.291, 5.445], [6.135, 3.607, 5.783], [2.581, 8.114, 11.458], [7.7, 6.925, 4.942], [0.058, 12.883, 5.019], [13.436, 2.847, 9.666], [13.35, 11.554, 12.557], [12.057, 0.512, 6.895], [1.032, 7.274, 0.513], [13.848, 0.702, 12.981], [13.019, 10.327, 10.289], [8.074, 0.84, 2.49], [13.848, 11.433, 7.93], [8.63, 10.792, 4.837], [8.326, 0.533, 13.596], [11.77, 6.899, 7.175], [10.115, 2.462, 9.48]], "S": [[10.927, 2.769, 11.554], [11.995, 11.187, 2.36], [7.147, 9.118, 12.716], [5.52, 2.008, 4.211], [0.766, 3.696, 8.209], [0.961, 12.858, 12.921], [1.463, 11.899, 6.588], [10.392, 8.618, 6.717], [4.82, 12.395, 8.886], [8.74, 8.17, 1.734], [13.92, 5.227, 2.157], [5.911, 8.99, 9.893], [2.275, 9.804, 9.857], [9.585, 0.285, 9.329], [11.717, 2.96, 8.009], [7.237, 6.977, 7.309], [6.804, 0.803, 7.487], [3.392, 1.804, 7.321], [13.875, 0.93, 5.568], [10.544, 6.021, 8.767], [1.43, 9.319, 13.245], [9.68, 14.106, 1.154], [10.185, 10.439, 13.351], [12.638, 8.283, 11.15]], "Se": [[8.541, 3.797, 5.342], [6.752, 11.569, 1.465], [8.191, 3.736, 9.088], [8.32, 13.628, 4.477], [11.581, 13.318, 12.619], [4.112, 9.449, 6.669], [7.832, 11.116, 7.148], [11.725, 5.492, 5.172], [3.22, 4.992, 0.674], [2.257, 1.712, 13.533], [4.704, 12.653, 5.168], [6.571, 9.326, 4.32]], "Te": [[12.453, 7.825, 0.933], [0.121, 7.313, 7.913], [12.012, 11.624, 6.028], [2.473, 8.32, 2.757], [9.754, 6.391, 12.442], [0.094, 8.533, 4.579], [6.952, 4.715, 1.482], [3.638, 5.949, 8.285], [5.228, 1.494, 11.325], [4.287, 11.675, 12.48], [5.819, 5.477, 11.564], [7.976, 12.925, 11.707], [1.75, 4.34, 5.068], [10.595, 10.948, 9.579], [13.66, 13.893, 9.208], [6.089, 0.82, 0.749], [13.991, 4.951, 12.18], [5.258, 5.723, 4.327], [13.309, 0.576, 1.673], [10.82, 3.97, 1.983], [2.891, 14.115, 2.875], [4.701, 8.102, 0.756]]}}, "run_times": ["melt and quench on a learned NEP in LAMMPS, and an anneal on PET-MAD-S 1.6, 6 runs (100 atoms): 1,252 to 1,413 s each on 4 vCPUs (AMD EPYC).", "r²SCAN+rVV10 relaxation in VASP, 6 runs (100 atoms): 732 to 1,081 s each on 16 vCPUs (AMD EPYC).", "r²SCAN response to a field in VASP, 3 runs (100 atoms): 1,809 to 3,783 s each on 16 vCPUs (AMD EPYC).", "r²SCAN+rVV10 force constants in VASP, 3 runs (100 atoms): 443 to 677 s each on 16 vCPUs (AMD EPYC).", "r²SCAN+rVV10 elastic constants in VASP, 6 runs (100 atoms): 892 to 2,483 s each on 16 vCPUs (AMD EPYC).", "HSE06 levels in VASP, 4 runs (100 atoms): 186 to 199 s each on 16 vCPUs (AMD EPYC).", "r²SCAN optical spectrum in VASP, 4 runs (100 atoms): 393 to 647 s each on 16 vCPUs (AMD EPYC).", "r²SCAN response to a field in VASP, with no result: 9,086 s on 16 vCPUs (AMD EPYC)."]}